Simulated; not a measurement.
{"formula": "C26H26Cu2N8O8", "space_group": "P-1", "property": "band gap and magnetic moments under pressure", "method": {"name": "r²SCAN+rVV10, from cells of slightly less and more volume with the shape and atoms relaxed, at 0 K", "program": "dft", "known_error": "In our tests of r²SCAN on nine mostly stiff crystals without moments, the gap's dE/d ln V was on average 1.0 eV from the measured one and its dE/dP 7 meV per GPa, though a soft crystal's error per GPa can be many times that, and those tests say nothing of a magnet's slopes."}, "notes": ["Its molecules, chains or layers are only weakly bound to one another, so the modulus, and any slope per GPa, is rough.", "The remaining notes are on the crystal's structure and ground state.", "r²SCAN binds monovalent Cu in oxides too weakly against divalent Cu and the metal, by about 0.1 eV for each Cu atom in our test against measurement. So it makes Cu₂O unstable against CuO and Cu, though the real one is stable.", "Without a U, the gap in r²SCAN+rVV10 of a compound with moments on an open d shell can be several times too narrow.", "r²SCAN+rVV10 can choose the wrong magnetic order, or give one to a crystal that really has none."], "caution": "Some of these results are doubtful; see the notes after them.", "structure": {"cell": {"a": 8.608, "b": 8.541, "c": 10.17, "alpha": 70.05, "beta": 84.61, "gamma": 79.06}, "sites": [["Cu", "1a", 0, 0, 0], ["Cu", "1f", 0.5, 0, 0.5], ["C", "2i", 0.0123, 0.2557, 0.2209], ["C", "2i", 0.0316, 0.3836, 0.6345], ["C", "2i", 0.0513, 0.2603, 0.7808], ["C", "2i", 0.1003, 0.4891, 0.3883], ["C", "2i", 0.1332, 0.3728, 0.521], ["C", "2i", 0.2009, 0.878, 0.6218], ["C", "2i", 0.2677, 0.6101, 0.745], ["C", "2i", 0.2785, 0.2407, 0.5412], ["C", "2i", 0.301, 0.8364, 0.1541], ["C", "2i", 0.3309, 0.8887, 0.9297], ["C", "2i", 0.3843, 0.2339, 0.0893], ["C", "2i", 0.3974, 0.6693, 0.6709], ["C", "2i", 0.4558, 0.7787, 0.1281], ["O", "2i", 0.0414, 0.1073, 0.7962], ["O", "2i", 0.0621, 0.3129, 0.8787], ["O", "2i", 0.3172, 0.1817, 0.4397], ["O", "2i", 0.3524, 0.1928, 0.6505], ["N", "2i", 0.145, 0.7439, 0.7127], ["N", "2i", 0.2241, 0.905, 0.0292], ["N", "2i", 0.3547, 0.8378, 0.5945], ["N", "2i", 0.4722, 0.8121, 0.9859], ["H", "2i", 0.0275, 0.3866, 0.1696], ["H", "2i", 0.0217, 0.1937, 0.1423], ["H", "2i", 0.1019, 0.1916, 0.2992], ["H", "2i", 0.1292, 1.0008, 0.5826], ["H", "2i", 0.1806, 0.4812, 0.3012], ["H", "2i", 0.2411, 0.8364, 0.2519], ["H", "2i", 0.247, 0.4876, 0.8133], ["H", "2i", 0.2827, 0.2208, 0.04], ["H", "2i", 0.3116, 0.9366, 0.8189], ["H", "2i", 0.3736, 0.3646, 0.0866], ["H", "2i", 0.3893, 0.1509, 0.1977], ["H", "2i", 0.4454, 0.2721, 0.8035], ["H", "2i", 0.5164, 0.6035, 0.667]], "relaxed_in": "r²SCAN+rVV10", "starting_structure": "a measured one from the Crystallography Open Database"}, "values": {"gap_slope_with_pressure_meV_per_GPa": 33.4, "gap_slope_with_log_volume_eV": -0.43, "least_direct_gap_slope_with_log_volume_eV": 0.63, "log_moment_slope_with_log_volume": null, "hydrostatic_bulk_modulus_GPa": 13.0}, "ground_state": {"method": "r²SCAN+rVV10", "program": "dft", "energy_above_hull_meV_per_atom": 218, "band_gap_eV": 1.74, "magnetic_order": "ferromagnetic", "kind_of_order_is_decided_in_this_method": false}, "notes_on_the_results": {"notes": ["With 2% less and more volume (steps of 0.02 in ln V), and the shape and atoms relaxed, in the same magnetic order, the pressure changes by +0.28 and −0.24 GPa, which is a bulk modulus of 13.0 GPa. Each 1% of volume changes a by 0.23%, b by 0.67% and c by 0.46%, and the angles too.", "The r²SCAN+rVV10 gap changes by +8 meV when squeezed and by −10 meV when stretched, so dE/d ln V is −0.43 eV and dE/dP is 33.4 meV per GPa.", "The least direct gap changes by −15 meV when squeezed and by +10 meV when stretched, so its dE/d ln V is 0.63 eV and its dE/dP is −48.9 meV per GPa.", "The moments are too weak for a slope, at 0.033 μB per atom. From the squeezed cell to the stretched one, the integral of the spin density's size is 0.033, 0.033 and 0.033 μB per atom.", "A slope of under 1 eV in the volume is within the method's error, so even its sign is unsure.", "The remaining notes are on the crystal's structure and ground state.", "Its volume ends 6% smaller than in the measured structure from which it began. The calculation leaves out thermal and zero-point expansion.", "The magnetic order is undecided, since the lowest states are too close to rank with confidence.", "The gap depends on the order: in r²SCAN+rVV10 and on the same k-points, another state, with opposed spins and no net moment, has a gap that is 0.06 eV wider."]}, "run_times": {"this_property": ["r²SCAN+rVV10 relaxation in a fixed cell, 11 runs (70 atoms, 72 k-points, spin-polarised): from 79 s (5 steps) to 11 min (11 steps) on 16 vCPUs, summing to 49 min.", "r²SCAN+rVV10 single point with band energies, 3 runs (70 atoms, 72 k-points, spin-polarised): from 53 s (bands at 65 k-points) to 3.4 min (bands at 66 k-points) on 16 vCPUs, summing to 6.9 min.", "Together these used 15 vCPU-hours."]}}